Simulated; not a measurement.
{"formula": "Cd4TeSe3", "space_group": "Pmm2", "property": "point defect", "of": {"defect": "Te vacancy"}, "method": {"name": "HSE06 supercell at one k-point, with the atoms held where r²SCAN+rVV10 left them after a search in PBEsol, and corrected for its size", "program": "VASP 6.6.1, with our DFT code for the band gap and the permittivities, and pydefect 0.10.1 for the correction", "known_error": "Seven anion vacancies' levels were 0.5 eV from measured ones on average."}, "notes": ["Charges from +2 to 0 were calculated, in a supercell of 48 atoms whose images lie 10.7 Å apart. There, at one mean-value k-point, away from Γ, VASP relaxed seven defect structures with PBEsol, and then, with r²SCAN+rVV10, the best at each charge that the defect held. A relaxation stops, often at its first step in the second functional, once it is predicted to gain under 4 meV more in the first or 8 meV in the second, and that gain is counted. One that runs out of steps may have up to 50 meV left. The size correction (after Kumagai and Oba) uses a static permittivity of 10.1 to 10.2 by axis.", "The remaining notes are on the crystal's structure and ground state.", "Without spin–orbit coupling, a narrow gap in r²SCAN+rVV10 of a compound of Sb, Te, Hg or Tl can be too wide as well as too narrow.", "With spin–orbit coupling a gap in r²SCAN+rVV10 is usually too narrow, so it needn't be nearer the real one than the gap without."], "caution": "Some of these results are doubtful; see the notes after them.", "values": {"host_band_gap_eV": 1.28, "stable_charges": [2, 0], "further_charges_may_be_stable": true, "transition_levels": [{"charges": "+2/0", "above_valence_band_eV": 1.0, "below_conduction_band_eV": 0.28}]}, "structure": {"cell": {"a": 4.391, "b": 8.786, "c": 6.187}, "sites": [["Cd", "1a", 0, 0, 0], ["Cd", "1b", 0, 0.5, 0.038], ["Cd", "2h", 0.5, 0.2616, 0.5377], ["Te", "1c", 0.5, 0, 0.2792], ["Se", "1d", 0.5, 0.5, 0.278], ["Se", "2g", 0, 0.2585, 0.7789]], "relaxed_in": "r²SCAN+rVV10", "starting_structure": "a calculated one from the Materials Project"}, "ground_state": {"method": "r²SCAN+rVV10", "program": "our DFT code", "energy_above_hull_meV_per_atom": 8, "magnetic_order": "none"}, "notes_on_the_results": {"notes": ["VASP then ran HSE06 on three of the defect's structures and on the perfect cell, with the atoms held. Those are the states that were stable in r²SCAN or might become so, and the hybrid hasn't tested any other charge. The valence-band top is the perfect cell's highest level, moved by r²SCAN's step from its k-point to the true top, and the gap of 1.3 eV is HSE06's by our DFT code. These values leave out spin–orbit coupling, which narrows the ground state's gap by 0.12 eV.", "As the Fermi level rises through the gap, the defect's charge goes from +2 to 0. (+2/0) lies 1.00 eV above the valence-band top and 0.28 eV below the conduction-band bottom. It takes more than one electron at once (negative U), and there the charge +1 lies 0.22 eV higher by a hydrogen-like estimate. No negative state was found to be stable in the gap.", "Counting from the valence-band top, the study from r²SCAN+rVV10's energies, in the same gap, has (+2/0) at 0.79 eV.", "At a charge of +2, its 4 nearest Cd (at first 2.80 Å away) move about 0.55 Å outwards. At a charge of 0, its 4 nearest Cd (at first 2.80 Å away) move by up to 0.4 Å outwards and 0.8 Å inwards.", "No run was made at a negative charge, since the search stops where PBEsol shows no level of the defect's own for more electrons, so such a state isn't ruled out."]}, "run_times": {"this_property": ["Our DFT code, r²SCAN single point, 2 runs (8 atoms): 9 s (54 k-points) and 18 s (144 k-points) on 4 vCPUs (Intel Xeon 6975P-C).", "Our DFT code, r²SCAN single point with band energies, 3 runs (8 atoms): from 12 s (96 k-points, bands at 4 k-points) to 24 s (108 k-points, bands at 4 k-points) on 4 vCPUs, summing to 55 s.", "Our DFT code, HSE06 single point (8 atoms, 90 k-points): 1.7 min on 16 vCPUs (AMD EPYC).", "Our DFT code, r²SCAN DFPT Γ-point phonons, permittivity and Born charges with their ground state (8 atoms, 96 k-points, 350-point k-mesh for the density and further k-points of its own for the field's response): 2.7 min on 16 vCPUs (Intel Xeon).", "pydefect, finite-size charge corrections, 8 runs: 2 to 3 s each on 4 vCPUs (AMD EPYC), summing to 17 s.", "Its runs, timed or not, include those on the perfect crystal, and the semilocal search for the defect's structures."]}}